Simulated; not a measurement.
{"series": "Ions by the loss of X from CF2X2, in the gas", "what_changes": "the ligand X", "about": "These values are gathered from the members' own records, and the series may have further members that aren't given here. A pair of members is compared in the methods that have both. The methods disagree on it if two put it in opposite orders, each by more than any stated margin, and it's otherwise too close to tell if one is within that margin. Signs are counted likewise. A percentage is null where the mean size is within the margin. Agreement between methods doesn't show that they're right.", "quantities": [{"quantity": "the threshold at 0 K of dissociative attachment, with the electron on what is lost, in eV", "methods_and_checks": ["A threshold is the least energy that an electron has to bring for the parts at rest, with no barrier or resonance calculated, and a negative one means that the step gives out energy. Single points in PySCF, in a triple-zeta basis with diffuse functions (quadruple zeta for CCSD(T)), on ωB97X-D3(BJ) structures, with a shared spin–orbit shift and, unless the value is vertical, zero-point energy. A member may never have been made. Each ion has the lowest form that any start reached. Other isomers weren't searched for, and may lie lower. Thresholds of attachment aren't checked against measurements."], "members": [{"member": "e⁻ + CH2F2 → CHF2 + H⁻ (X = H)", "ωB97M-V": 3.53, "PBE0-D3(BJ)": 3.53, "r²SCAN-D4": 3.38, "B2GP-PLYP-D3(BJ)": 3.7, "CCSD(T)": 3.6}, {"member": "e⁻ + CF2Cl2 → CF2Cl + Cl⁻ (X = Cl)", "ωB97M-V": -0.07, "PBE0-D3(BJ)": -0.16, "r²SCAN-D4": -0.25, "B2GP-PLYP-D3(BJ)": -0.18, "CCSD(T)": -0.08}, {"member": "e⁻ + CF2Br2 → CF2Br + Br⁻ (X = Br)", "ωB97M-V": -0.52, "PBE0-D3(BJ)": -0.6, "r²SCAN-D4": -0.69, "B2GP-PLYP-D3(BJ)": -0.59, "CCSD(T)": -0.54}, {"member": "e⁻ + CF2I2 → CF2I + I⁻ (X = I)", "ωB97M-V": -0.96, "PBE0-D3(BJ)": -1.02, "r²SCAN-D4": -1.13, "B2GP-PLYP-D3(BJ)": -0.95, "CCSD(T)": -0.96}], "agreement": {"margin": 0.05, "all methods": {"on_each_member's_sign": {"agree": 4, "disagree": 0}, "on_each_pair's_order": {"agree": 6, "disagree": 0}}, "PBE0-D3(BJ) against ωB97M-V": {"on_each_member's_sign": {"agree": 4, "disagree": 0}, "on_each_pair's_order": {"agree": 6, "disagree": 0}, "mean_difference": -0.0575, "mean_absolute_difference_as_percent_of_the_mean_size": 4.5, "mean_absolute_difference_in_changes_between_members_as_percent_of_their_mean_size": 2.1}, "r²SCAN-D4 against ωB97M-V": {"on_each_member's_sign": {"agree": 4, "disagree": 0}, "on_each_pair's_order": {"agree": 6, "disagree": 0}, "mean_difference": -0.167, "mean_absolute_difference_as_percent_of_the_mean_size": 13.2, "mean_absolute_difference_in_changes_between_members_as_percent_of_their_mean_size": 0.6}, "B2GP-PLYP-D3(BJ) against ωB97M-V": {"on_each_member's_sign": {"agree": 4, "disagree": 0}, "on_each_pair's_order": {"agree": 6, "disagree": 0}, "mean_difference": 0.0, "mean_absolute_difference_as_percent_of_the_mean_size": 7.1, "mean_absolute_difference_in_changes_between_members_as_percent_of_their_mean_size": 6.6}, "CCSD(T) against ωB97M-V": {"on_each_member's_sign": {"agree": 4, "disagree": 0}, "on_each_pair's_order": {"agree": 6, "disagree": 0}, "mean_difference": 0.01, "mean_absolute_difference_as_percent_of_the_mean_size": 2.0, "mean_absolute_difference_in_changes_between_members_as_percent_of_their_mean_size": 2.0}}}, {"quantity": "the threshold at 0 K of dissociative ionisation, in eV", "methods_and_checks": ["A threshold is the least energy that an electron has to bring for the parts at rest, with no barrier or resonance calculated, and a negative one means that the step gives out energy. Single points in PySCF, in a triple-zeta basis with diffuse functions (quadruple zeta for CCSD(T)), on ωB97X-D3(BJ) structures, with a shared spin–orbit shift and, unless the value is vertical, zero-point energy. A member may never have been made. Each ion has the lowest form that any start reached. Other isomers weren't searched for, and may lie lower. The check that follows covers only the members that are marked as within it. On 16 measured thresholds of dissociative ionisation (of halomethanes, three hydrides and three carbonyls), ωB97M-V is off by a mean of 0.25 eV (2.1%), which passes the limit of 3% that was set beforehand, as do its trends."], "members": [{"member": "e⁻ + CH2F2 → CHF2⁺ + H + 2 e⁻ (X = H)", "note": "It's within the check.", "ωB97M-V": 12.89, "PBE0-D3(BJ)": 12.9, "r²SCAN-D4": 12.88, "B2GP-PLYP-D3(BJ)": 12.92, "CCSD(T)": 12.99}, {"member": "e⁻ + CF2Cl2 → CF2Cl⁺ + Cl + 2 e⁻ (X = Cl)", "note": "It's within the check.", "ωB97M-V": 11.89, "PBE0-D3(BJ)": 11.91, "r²SCAN-D4": 11.88, "B2GP-PLYP-D3(BJ)": 11.83, "CCSD(T)": 11.95}, {"member": "e⁻ + CF2Br2 → CF2Br⁺ + Br + 2 e⁻ (X = Br)", "note": "It's within the check.", "ωB97M-V": 10.97, "PBE0-D3(BJ)": 11.07, "r²SCAN-D4": 11.07, "B2GP-PLYP-D3(BJ)": 11.0, "CCSD(T)": 11.08}, {"member": "e⁻ + CF2I2 → CF2I⁺ + I + 2 e⁻ (X = I)", "note": "It's within the check.", "ωB97M-V": 9.99, "PBE0-D3(BJ)": 10.09, "r²SCAN-D4": 10.04, "B2GP-PLYP-D3(BJ)": 10.04, "CCSD(T)": 10.05}], "agreement": {"margin": 0.05, "all methods": {"on_each_member's_sign": {"agree": 4, "disagree": 0}, "on_each_pair's_order": {"agree": 6, "disagree": 0}}, "PBE0-D3(BJ) against ωB97M-V": {"on_each_member's_sign": {"agree": 4, "disagree": 0}, "on_each_pair's_order": {"agree": 6, "disagree": 0}, "mean_difference": 0.0575, "mean_absolute_difference_as_percent_of_the_mean_size": 0.5, "mean_absolute_difference_in_changes_between_members_as_percent_of_their_mean_size": 3.6}, "r²SCAN-D4 against ωB97M-V": {"on_each_member's_sign": {"agree": 4, "disagree": 0}, "on_each_pair's_order": {"agree": 6, "disagree": 0}, "mean_difference": 0.0325, "mean_absolute_difference_as_percent_of_the_mean_size": 0.4, "mean_absolute_difference_in_changes_between_members_as_percent_of_their_mean_size": 4.1}, "B2GP-PLYP-D3(BJ) against ωB97M-V": {"on_each_member's_sign": {"agree": 4, "disagree": 0}, "on_each_pair's_order": {"agree": 6, "disagree": 0}, "mean_difference": 0.0125, "mean_absolute_difference_as_percent_of_the_mean_size": 0.4, "mean_absolute_difference_in_changes_between_members_as_percent_of_their_mean_size": 3.4}, "CCSD(T) against ωB97M-V": {"on_each_member's_sign": {"agree": 4, "disagree": 0}, "on_each_pair's_order": {"agree": 6, "disagree": 0}, "mean_difference": 0.0825, "mean_absolute_difference_as_percent_of_the_mean_size": 0.7, "mean_absolute_difference_in_changes_between_members_as_percent_of_their_mean_size": 2.0}}}, {"quantity": "the threshold at 0 K of dissociative attachment, with the electron on what remains, in eV", "methods_and_checks": ["A threshold is the least energy that an electron has to bring for the parts at rest, with no barrier or resonance calculated, and a negative one means that the step gives out energy. Single points in PySCF, in a triple-zeta basis with diffuse functions (quadruple zeta for CCSD(T)), on ωB97X-D3(BJ) structures, with a shared spin–orbit shift and, unless the value is vertical, zero-point energy. A member may never have been made. Each ion has the lowest form that any start reached. Other isomers weren't searched for, and may lie lower. Thresholds of attachment aren't checked against measurements."], "members": [{"member": "e⁻ + CH2F2 → CHF2⁻ + H (X = H)", "ωB97M-V": 3.54, "PBE0-D3(BJ)": 3.64, "r²SCAN-D4": 3.59, "B2GP-PLYP-D3(BJ)": 3.61, "CCSD(T)": 3.61}, {"member": "e⁻ + CF2Cl2 → CF2Cl⁻ + Cl (X = Cl)", "ωB97M-V": 1.43, "PBE0-D3(BJ)": 1.57, "r²SCAN-D4": 1.44, "B2GP-PLYP-D3(BJ)": 1.38, "CCSD(T)": 1.4}, {"member": "e⁻ + CF2Br2 → CF2Br⁻ + Br (X = Br)", "ωB97M-V": 0.38, "PBE0-D3(BJ)": 0.61, "r²SCAN-D4": 0.52, "B2GP-PLYP-D3(BJ)": 0.45, "CCSD(T)": 0.42}, {"member": "e⁻ + CF2I2 → CF2I⁻ + I (X = I)", "ωB97M-V": -0.58, "PBE0-D3(BJ)": -0.31, "r²SCAN-D4": -0.43, "B2GP-PLYP-D3(BJ)": -0.41, "CCSD(T)": -0.51}], "agreement": {"margin": 0.05, "all methods": {"on_each_member's_sign": {"agree": 4, "disagree": 0}, "on_each_pair's_order": {"agree": 6, "disagree": 0}}, "PBE0-D3(BJ) against ωB97M-V": {"on_each_member's_sign": {"agree": 4, "disagree": 0}, "on_each_pair's_order": {"agree": 6, "disagree": 0}, "mean_difference": 0.185, "mean_absolute_difference_as_percent_of_the_mean_size": 12.5, "mean_absolute_difference_in_changes_between_members_as_percent_of_their_mean_size": 4.5}, "r²SCAN-D4 against ωB97M-V": {"on_each_member's_sign": {"agree": 4, "disagree": 0}, "on_each_pair's_order": {"agree": 6, "disagree": 0}, "mean_difference": 0.0875, "mean_absolute_difference_as_percent_of_the_mean_size": 5.9, "mean_absolute_difference_in_changes_between_members_as_percent_of_their_mean_size": 3.8}, "B2GP-PLYP-D3(BJ) against ωB97M-V": {"on_each_member's_sign": {"agree": 4, "disagree": 0}, "on_each_pair's_order": {"agree": 6, "disagree": 0}, "mean_difference": 0.065, "mean_absolute_difference_as_percent_of_the_mean_size": 6.1, "mean_absolute_difference_in_changes_between_members_as_percent_of_their_mean_size": 4.9}, "CCSD(T) against ωB97M-V": {"on_each_member's_sign": {"agree": 4, "disagree": 0}, "on_each_pair's_order": {"agree": 6, "disagree": 0}, "mean_difference": 0.0375, "mean_absolute_difference_as_percent_of_the_mean_size": 3.5, "mean_absolute_difference_in_changes_between_members_as_percent_of_their_mean_size": 2.5}}}]}